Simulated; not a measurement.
{"formula": "Y2NiPt3Ge4", "space_group": "P-4m2", "property": "Bader charges", "method": {"name": "r²SCAN, with Bader's analysis of the density", "program": "our DFT code", "known_error": "In our tests on over 100 crystals, our DFT code's and VASP's mean charges of an element differed by 0.01 e in the median, and by about 0.3 e at most, in perchlorates, where our DFT code's match a calculation with all the electrons."}, "notes": ["Sites are numbered by element in the order of the structure's list, and are given only where an element's atoms differ by 0.05 e or more.", "A Bader charge is not an oxidation state: in a salt it's usually smaller, and in an alloy it also counts how the atoms share the space.", "Our own script averages the atoms' charges, and gives any maximum of the density on a bond between two like atoms of a non-metal or metalloid to those atoms.", "Electrons between the atoms, as in an electride, count as an atom's unless the density has a maximum there.", "The values leave out spin–orbit coupling."], "values": {"mean_charges_e": {"Y": 1.82, "Ni": -0.21, "Pt": -1.37, "Ge": 0.17}, "charges_of_unlike_sites_e": {"Pt1": -1.19, "Pt2": -1.46, "Ge1": 0.36, "Ge2": 0.37, "Ge3": -0.02}, "mean_basin_volumes_Å3": {"Y": 15.5, "Ni": 14.3, "Pt": 23.5, "Ge": 15.8}}, "structure": {"cell": {"a": 4.159, "c": 10.34}, "sites": [["Y", "2g", 0, 0.5, 0.2397], ["Ni", "1a", 0, 0, 0], ["Pt", "1b", 0.5, 0.5, 0], ["Pt", "2g", 0, 0.5, 0.6361], ["Ge", "1c", 0.5, 0.5, 0.5], ["Ge", "1d", 0, 0, 0.5], ["Ge", "2g", 0, 0.5, 0.8721]], "relaxed_in": "r²SCAN", "starting_structure": "a calculated one from the Alexandria database"}, "ground_state": {"method": "r²SCAN", "program": "our DFT code", "energy_above_hull_meV_per_atom": 24, "magnetic_order": "none"}, "run_times": {"this_property": ["Our DFT code, r²SCAN single point with Bader charges (10 atoms, 576 k-points): 53 s on 4 vCPUs (AMD EPYC)."]}}